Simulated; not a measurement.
{"formula": "NiPt5Zn2", "space_group": "Pbam", "property": "magnetic ground state among collinear orders", "method": {"name": "r²SCAN", "program": "dft", "known_error": "On metals of V to Ni other than oxides and halides in our tests, it told rightly whether a magnet has a net moment or is an antiferromagnet in 82 of 96, made strong magnets' net moments 14% too large on average, and gave moments to 13 of 22 that have no magnetic order. Its competing phases and elements may have used any of our builds. Put on one zero, their energies agreed within 0.13 meV per atom in nine of ten, but about one magnetic run in fifty ended in another state."}, "notes": ["The moments are spins alone, and a site's is that within a sphere whose radius is about 0.4 of its atom's shortest bond.", "A label such as Pt1 counts that element's sites, in the structure's order.", "The values with spin–orbit coupling rest on a further run, with no atom moved and the spins started along c. All the others leave it out.", "Plain r²SCAN's moments in the antiferromagnetic metals that we tested were about right where the measured ones are large, but 1 to 2 μB too high where those are about 2 μB or less. Plain r²SCAN also gives moments, small or large, to many metals that have no magnetic order."], "caution": "Some of these results are doubtful; see the notes after them.", "structure": {"cell": {"a": 5.413, "b": 10.799, "c": 3.9}, "sites": [["Ni", "2a", 0, 0, 0], ["Pt", "2c", 0, 0.5, 0], ["Pt", "4g", 0.0307, 0.2426, 0], ["Pt", "4h", 0.2242, 0.884, 0.5], ["Zn", "4h", 0.227, 0.628, 0.5]], "relaxed_in": "r²SCAN", "starting_structure": "a calculated one from the Alexandria database"}, "values": {"magnetic_order": "antiferromagnetic", "kind_of_order_is_decided_in_this_method": true, "net_moment_μB_per_formula_unit": 0.0, "site_moments_μB": {"Ni": [0.97, -0.97], "Pt1": [0.14, -0.14], "Pt2": [0.12, -0.12, 0.05, -0.05], "Pt3": [0.14, -0.14, 0.11, -0.11]}, "with_spin_orbit": {"sizes_of_spin_moments_μB": {"Ni": 0.92}}, "without_it_on_the_same_k_points": {"sizes_of_spin_moments_μB": {"Ni": 0.96}}, "list_of_orders": [{"order": "the ground state's order (spins opposed in none of the Ni–Ni pairs at 3.90 Å, none at 5.41 Å and half at 6.04 Å)", "energy_meV_per_magnetic_atom": -5.0}, {"order": "parallel spins", "energy_meV_per_magnetic_atom": 0}, {"order": "spins opposed in none of the Ni–Ni pairs at 3.90 Å, none at 5.41 Å and all at 6.04 Å", "energy_meV_per_magnetic_atom": 4.7}, {"order": "spins opposed in none of the Ni–Ni pairs at 3.90 Å, half at 5.41 Å and 1/4 at 6.04 Å", "energy_meV_per_magnetic_atom": 4.8}, {"order": "spins opposed in all of the Ni–Ni pairs at 3.90 Å, none at 5.41 Å and half at 6.04 Å", "energy_meV_per_magnetic_atom": 24}]}, "ground_state": {"method": "r²SCAN", "program": "dft", "energy_above_hull_meV_per_atom": 21}, "notes_on_the_results": {"notes": ["By their coarse meshes of k-points, the list's energies can be several meV off.", "Spins are parallel out to 5.41 Å, and opposed in half of the Ni–Ni pairs at 6.04 Å and in none at 6.67 Å. The spins form (010) layers 5.4 Å apart, two up and two down.", "This is the lowest state found from ten collinear starts. The list's distances and energies, per Ni, are from rougher runs with fewer k-points, on the structure relaxed from parallel spins. With the full k-points, and relaxed only where that promised a gain, this state lies 5.0 meV per Ni below parallel spins. Relaxing this order promised next to no gain, so its structure is the one to which the parallel start relaxed. The list leaves out further states, from +30 up."]}}